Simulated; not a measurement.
{"formula": "CuGaSe2", "space_group": "I-42d", "property": "the elastic constants, and the bulk, shear and Young's moduli", "method": {"name": "small strains, starting from the crystal as relaxed in r²SCAN", "program": "VASP 6.6.1", "run_in": "r²SCAN", "as_run": ["VASP strained the relaxed crystal, in r²SCAN."], "in_general": "The cell is strained slightly along each independent direction, its atoms are relaxed, and the elastic constants are read from the stresses, in the ground state's own method and magnetic order. The moduli are Hill's means for a dense polycrystal at 0 K. They say how a perfect crystal gives at first, and nothing of when it yields or breaks. Our DFT code, VASP or ABINIT gives the forces and stresses, and our own scripts fit the constants to them. Outside our DFT code they also relax the atoms, and they correct VASP's stress for its cutoff."}, "notes": ["VASP strained the relaxed crystal, in r²SCAN."], "structure": {"cell": {"a": 5.606, "c": 11.099}, "sites": [["Cu", "4a", 0, 0, 0], ["Ga", "4b", 0, 0, 0.5], ["Se", "8d", 0.246, 0.25, 0.125]], "relaxed_in": "r²SCAN", "starting_structure": "a measured one from the Crystallography Open Database"}, "values": {"bulk_modulus_in_GPa": 70, "shear_modulus_in_GPa": 32, "Young's_modulus_in_GPa": 84}, "notes_on_the_results": {"notes": ["Elastic constants in GPa (atoms relaxed under strains of about 1%, x along a and y in the plane of a and b): C₁₁ = 96.5, C₁₂ = 56.1, C₁₃ = 56.8, C₃₃ = 97.3, C₄₄ = 44.1, C₆₆ = 44.4.", "A polycrystal, by Hill's mean: bulk modulus 70.0 GPa, shear modulus 32.2 GPa, Young's modulus 83.8 GPa, Poisson's ratio 0.30."]}, "run_times": {"this_calculation": ["The learned potential PET-OMat, finite-difference Hessian to precondition DFT's relaxation, 4 runs (8 atoms): 10 s each on 4 vCPUs (AMD EPYC), summing to 40 s.", "VASP, r²SCAN relaxation in a fixed cell for the elastic constants, 4 runs (8 atoms, 288 k-points, 3 steps): 6.4 to 9.1 min each on 16 vCPUs, summing to 30 min.", "Together these used 8.1 vCPU-hours."]}}